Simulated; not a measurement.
{"formula": "TlAu3O6", "space_group": "C2/m", "property": "band gap", "method": {"name": "HSE06, without phonons or spin–orbit coupling, but for the values that name the coupling", "program": "dft", "known_error": "In our one test on a compound with trivalent Cu, Ag or Au, the mixed-valent AgO, HSE06's gap was a few tenths of an eV narrower than the measured one, though it often overstates other metals' gaps between d levels."}, "notes": ["The change that spin–orbit coupling makes to the gap is from HSE06 made self-consistent with it.", "Coordinates of k are in the reciprocal axes of the conventional cell."], "structure": {"cell": {"a": 10.529, "b": 6.729, "c": 4.057, "beta": 101.59}, "sites": [["Tl", "2a", 0, 0, 0], ["Au", "2b", 0, 0.5, 0], ["Au", "4f", 0.25, 0.25, 0.5], ["O", "4i", 0.1501, 0, 0.538], ["O", "8j", 0.1274, 0.2825, 0.0639]], "relaxed_in": "r²SCAN+rVV10", "starting_structure": "a guess, made by putting other elements into another crystal's structure, and relaxing or resizing it with learned potentials"}, "values": {"band_gap_eV": 2.44, "gap_type": "indirect", "valence_top_at": "Γ", "conduction_bottom_at": "zone-boundary point k = (0, 0, 0.5)", "least_direct_gap_eV": 2.57, "least_direct_gap_at": "Γ", "band_gap_with_spin_orbit_eV": 2.48, "least_direct_gap_with_spin_orbit_eV": 2.54}, "ground_state": {"method": "r²SCAN+rVV10", "program": "dft", "energy_above_hull_meV_per_atom": 0, "band_gap_eV": 1.26, "band_gap_with_spin_orbit_eV": 1.29, "magnetic_order": "none"}, "notes_on_the_results": {"notes": ["In hindsight, the test on AgO probably shows no error of HSE06's."]}, "run_times": {"this_property": ["HSE06 single point with band energies (10 atoms, 112 k-points, bands at 2 k-points): 16 s on 16 vCPUs (AMD EPYC).", "HSE06 single point (10 atoms, 36 k-points): 5 s on 16 vCPUs (AMD EPYC).", "HSE06+SOC single point (10 atoms, 36 k-points): 28 s on 16 vCPUs (AMD EPYC).", "Together these used 13 vCPU-minutes."]}}